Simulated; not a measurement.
{"formula": "Mg18In11", "space_group": "Cm", "property": "electric field gradients and quadrupole couplings", "method": {"name": "r²SCAN", "program": "dft", "known_error": "In our tests on 74 crystals, 83 quadrupole couplings of various elements lay typically 10% from the measured ones, and within 25% four times in five, though small ones can be far off."}, "notes": ["The gradients are for atoms at rest. Vzz is the tensor's principal value of largest size. A coupling is the size of eQVzz/h, for the isotope's tabulated quadrupole moment Q (Stone, IAEA, INDC(NDS)-0833, 2021). A site's number counts its element's sites in the structure's order.", "Spin–orbit coupling is left out, which can move the gradients at and beside In. In our tests it moved some heavy elements' by next to nothing, and Bi's in Bi₂Se₃ by over half."], "caution": "Some of these results are doubtful; see the notes after them.", "structure": {"cell": {"a": 11.005, "b": 15.543, "c": 9.515, "beta": 124.63}, "sites": [["Mg", "2a", 0, 0, 0], ["Mg", "2a", -0.0016, 0, 0.3435], ["Mg", "2a", 0.3119, 0, 0.0507], ["Mg", "2a", 0.338, 0, 0.6869], ["Mg", "2a", 0.5908, 0, 0.6165], ["Mg", "2a", 0.6206, 0, 0.1448], ["Mg", "4b", 0.0054, 0.2982, 0.6465], ["Mg", "4b", 0.0384, 0.3574, 0.3314], ["Mg", "4b", 0.1944, 0.2013, 0.0254], ["Mg", "4b", 0.3258, 0.3317, 0.3352], ["Mg", "4b", 0.3341, 0.346, 0.7376], ["Mg", "4b", 0.4349, 0.1574, 0.9357], ["In", "2a", 0.7946, 0, 0.5088], ["In", "4b", 0.0896, 0.0971, 0.7226], ["In", "4b", 0.184, 0.1913, 0.5328], ["In", "4b", 0.2043, 0.4028, 0.9489], ["In", "4b", 0.2842, 0.094, 0.3389], ["In", "4b", 0.4887, 0.3117, 0.1409]], "relaxed_in": "r²SCAN", "starting_structure": "a guess, made by putting other elements into another crystal's structure, and relaxing or resizing it with learned potentials"}, "values": {"sites": {"Mg1": {"Vzz_1e21_V_per_m2": 0.24, "asymmetry": 0.66, "isotope": "25Mg", "quadrupole_coupling_size_MHz": 1.15, "highest_NQR_line_MHz": 0.322}, "Mg2": {"Vzz_1e21_V_per_m2": -0.21, "asymmetry": 0.76, "isotope": "25Mg", "quadrupole_coupling_size_MHz": 1.02, "highest_NQR_line_MHz": 0.28}, "Mg3": {"Vzz_1e21_V_per_m2": -0.59, "asymmetry": 0.99, "isotope": "25Mg", "quadrupole_coupling_size_MHz": 2.85, "highest_NQR_line_MHz": 0.755}, "Mg4": {"Vzz_1e21_V_per_m2": 0.17, "asymmetry": 0.89, "isotope": "25Mg", "quadrupole_coupling_size_MHz": 0.806, "highest_NQR_line_MHz": 0.217}, "Mg5": {"Vzz_1e21_V_per_m2": 0.49, "asymmetry": 0.76, "isotope": "25Mg", "quadrupole_coupling_size_MHz": 2.37, "highest_NQR_line_MHz": 0.652}, "Mg6": {"Vzz_1e21_V_per_m2": 0.12, "asymmetry": 0.81, "isotope": "25Mg", "quadrupole_coupling_size_MHz": 0.598, "highest_NQR_line_MHz": 0.163}, "Mg7": {"Vzz_1e21_V_per_m2": -0.52, "asymmetry": 0.86, "isotope": "25Mg", "quadrupole_coupling_size_MHz": 2.49, "highest_NQR_line_MHz": 0.674}, "Mg8": {"Vzz_1e21_V_per_m2": 0.39, "asymmetry": 0.79, "isotope": "25Mg", "quadrupole_coupling_size_MHz": 1.9, "highest_NQR_line_MHz": 0.52}, "Mg9": {"Vzz_1e21_V_per_m2": -0.5, "asymmetry": 0.87, "isotope": "25Mg", "quadrupole_coupling_size_MHz": 2.4, "highest_NQR_line_MHz": 0.65}, "Mg10": {"Vzz_1e21_V_per_m2": -0.27, "asymmetry": 0.88, "isotope": "25Mg", "quadrupole_coupling_size_MHz": 1.32, "highest_NQR_line_MHz": 0.357}, "Mg11": {"Vzz_1e21_V_per_m2": 0.46, "asymmetry": 0.78, "isotope": "25Mg", "quadrupole_coupling_size_MHz": 2.23, "highest_NQR_line_MHz": 0.612}, "Mg12": {"Vzz_1e21_V_per_m2": 0.55, "asymmetry": 0.92, "isotope": "25Mg", "quadrupole_coupling_size_MHz": 2.66, "highest_NQR_line_MHz": 0.714}, "In1": {"Vzz_1e21_V_per_m2": -4.77, "asymmetry": 0.56, "Vzz_axis": "at 39° to its shortest bond (to Mg)", "isotope": "115In", "quadrupole_coupling_size_MHz": 89.1, "highest_NQR_line_MHz": 14.5}, "In2": {"Vzz_1e21_V_per_m2": 3.23, "asymmetry": 0.62, "Vzz_axis": "at 75° to its shortest bond (to Mg)", "isotope": "115In", "quadrupole_coupling_size_MHz": 60.3, "highest_NQR_line_MHz": 9.73}, "In3": {"Vzz_1e21_V_per_m2": 3.26, "asymmetry": 0.43, "Vzz_axis": "at 33° to its shortest bond (to In)", "isotope": "115In", "quadrupole_coupling_size_MHz": 60.9, "highest_NQR_line_MHz": 9.99}, "In4": {"Vzz_1e21_V_per_m2": -4.69, "asymmetry": 0.68, "Vzz_axis": "at 21° to its shortest bond (to Mg)", "isotope": "115In", "quadrupole_coupling_size_MHz": 87.5, "highest_NQR_line_MHz": 14.0}, "In5": {"Vzz_1e21_V_per_m2": 3.1, "asymmetry": 0.56, "Vzz_axis": "at 35° to its shortest bond (to In)", "isotope": "115In", "quadrupole_coupling_size_MHz": 57.8, "highest_NQR_line_MHz": 9.39}, "In6": {"Vzz_1e21_V_per_m2": 3.86, "asymmetry": 0.41, "Vzz_axis": "at 72° to its shortest bond (to Mg)", "isotope": "115In", "quadrupole_coupling_size_MHz": 72.1, "highest_NQR_line_MHz": 11.8}}}, "ground_state": {"method": "r²SCAN", "program": "dft", "energy_above_hull_meV_per_atom": 48, "magnetic_order": "none"}, "notes_on_the_results": {"notes": ["At In1, a coarser mesh of k-points changes the gradient by 9%.", "At In3, a coarser mesh of k-points changes the gradient by 7%.", "At In5, a coarser mesh of k-points changes the gradient by 6%.", "At In6, a coarser mesh of k-points changes the gradient by 9%.", "By Löwdin's projections, In1's p orbital along the axis of Vzz holds 1.27 electrons, and the two across it 1.04 each on average; In4's p orbital along the axis of Vzz holds 1.23 electrons, and the two across it 1.02 each on average; In6's p orbital along the axis of Vzz holds 0.84 electrons, and the two across it 1.12 each on average. These counts move charge from anions to cations, so they compare only between sites with like neighbours, and to about 0.03 electron. In our tests such counts followed large changes of a gradient, but not always those of about 10%.", "At Mg1, Mg2, Mg3, Mg4, Mg5, Mg6, Mg7, Mg8, Mg9, Mg10, Mg11 and Mg12, a coarser mesh of k-points may change the gradient by up to a quarter, or by 0.04 × 10²¹ V/m² where it is small.", "Where the asymmetry is near 1, Vzz's sign and axis say little."]}, "run_times": {"this_property": ["r²SCAN single point with electric field gradients, 2 runs (29 atoms): 19 s (90 k-points) and 73 s (168 k-points) on 16 vCPUs.", "r²SCAN single point (29 atoms, 160 k-points): 2.5 min on 16 vCPUs (Intel Xeon).", "Together these used 64 vCPU-minutes."]}}